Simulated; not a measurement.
{"formula": "Y3BC3", "space_group": "Cmcm", "property": "plasma frequency and Fermi velocity", "method": {"name": "r²SCAN", "program": "The DFT code and BoltzTraP2 26.3.1", "known_error": "In our tests on 28 metals, its plasma frequencies missed the measured ones by 13% in the median and were mostly too high, most of all in the magnets Fe and FeSn, at 1.7 and 2.6 times the measured."}, "notes": ["BoltzTraP2 interpolated the bands from 453 irreducible k-points. The sums over the Fermi surface are at 300 K, without spin–orbit coupling. The plasma frequency is Drude's, unscreened. All electrons are taken to have one mean free path λ, which isn't calculated. Correlations that make electrons heavier are left out."], "structure": {"cell": {"a": 5.138, "b": 5.18, "c": 15.951}, "sites": [["Y", "4c", 0, 0.0878, 0.25], ["Y", "8f", 0, 0.417, 0.6025], ["B", "4a", 0, 0, 0], ["C", "4c", 0, 0.5984, 0.25], ["C", "8f", 0, 0.0943, 0.0859]], "relaxed_in": "r²SCAN", "starting_structure": "a calculated one from the Open Quantum Materials Database"}, "values": {"plasma_frequency_eV": 1.53, "rms_fermi_velocity_1e5_m_per_s": 3.83, "resistivity_times_mean_free_path_1e-16_ohm_m2": 83.2, "lowest_plasma_frequency_eV": 1.49, "highest_plasma_frequency_eV": 1.57, "resistivity_times_mean_free_path_along_best_axis_1e-16_ohm_m2": 82.3, "resistivity_times_mean_free_path_along_worst_axis_1e-16_ohm_m2": 84.6}, "ground_state": {"method": "r²SCAN", "program": "dft", "energy_above_hull_meV_per_atom": 0, "magnetic_order": "none"}, "notes_on_the_results": {"notes": ["The plasma frequency is 1.57 eV along a, 1.54 along b and 1.49 along c, with a root mean square of 1.53. On their own k-mesh, these sums have 0.093 states per eV and atom at the Fermi level.", "The resistivity times λ is 82.3 × 10⁻¹⁶ Ω m² along b, 82.9 along a and 84.6 along c, with a harmonic mean of 83.2."]}, "run_times": {"this_property": ["r²SCAN single point with band energies, 5 runs (14 atoms, 256 k-points): from 9 s (bands at 75 k-points) to 18 s (bands at 453 k-points) on 16 vCPUs (AMD EPYC), summing to 76 s.", "BoltzTraP2, band interpolation and Boltzmann transport, 3 runs (14 atoms, 9 bands): from 2 s (75 irreducible k-points) to 3 s (453 irreducible k-points) on 4 vCPUs (Intel Xeon), summing to 7 s.", "Together these used 21 vCPU-minutes."]}}